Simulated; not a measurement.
{"material": "amorphous B₅₁C₄₉ at 1.772 g/cm³", "nominal_atomic_percent": {"B": 51.0, "C": 49.0}, "how_its_cells_were_made": "Learned potentials (NEPs) cooled 6 melts of about 100 atoms (starting temperature 3000 to 3500 K) at 6.6 to 7.6 K/ps, at the stated density. Of several coolings of each, the amorphous one of lowest energy was annealed by the learned potential PET-MAD. The amorphous ones were 6 from NEP89. VASP, in r²SCAN+rVV10 without spin, then relaxed each glass's atoms at 0 K. Springs hindered gas molecules from forming while it was hot. The density is an input. So fast a quench leaves far more dangling bonds than a real film has, and the composition may really crystallise or unmix.", "cell": "Number 4 of 6. One cell's values scatter about the glass's.", "atoms_in_the_cell": {"B": 52, "C": 50}, "structure": {"method": "A learned potential's quench, last relaxed in r²SCAN+rVV10 by our DFT code.", "cubic_cell_side_angstrom": 10.29, "positions_angstrom": {"B": [[4.25, 9.72, 2.29], [5.52, 8.43, 0.39], [5.58, 5.51, 0.02], [1.17, 1.05, 9.84], [2.26, 4.65, 3.08], [10.13, 4.46, 4.64], [5.14, 3.48, 0.43], [6.54, 4.53, 2.5], [4.11, 0.64, 4.17], [7.25, 4.48, 4.06], [6.02, 8.51, 5.93], [0.85, 6.24, 1.38], [0.07, 4.64, 1.48], [6.22, 2.4, 8.54], [1.8, 5.25, 5.85], [10.21, 1.98, 8.52], [8.27, 3.4, 10.16], [2.2, 1.16, 7.5], [0.25, 6.29, 3.86], [6.32, 0.37, 4.48], [1.3, 7.64, 7.73], [2.82, 4.91, 0.3], [4.24, 2.2, 6.6], [3.6, 2.08, 9.26], [8.65, 7.14, 2.17], [5.62, 9.37, 8.49], [8.8, 9.08, 2.25], [0.24, 10.02, 7.33], [7.61, 6.76, 0.95], [0.54, 7.5, 6.15], [7.13, 9.21, 0.09], [5.82, 6.9, 9.41], [5.47, 5.82, 1.82], [2.64, 3.71, 7.94], [5.42, 1.74, 2.32], [9.56, 4.77, 2.93], [7.05, 3.86, 0.9], [5.07, 6.0, 7.15], [5.66, 3.41, 6.24], [3.73, 5.16, 7.67], [6.58, 7.51, 3.64], [6.87, 0.93, 6.53], [10.2, 3.02, 9.73], [8.74, 1.56, 9.66], [2.2, 0.25, 2.16], [4.71, 4.26, 2.2], [1.63, 5.93, 8.32], [8.36, 9.35, 5.62], [2.06, 9.38, 5.74], [4.48, 4.16, 4.58], [5.21, 0.92, 0.09], [0.73, 8.78, 3.82]], "C": [[2.69, 0.39, 6.26], [1.08, 7.3, 9.19], [5.5, 8.49, 7.35], [3.03, 1.1, 1.17], [3.03, 9.96, 3.36], [5.9, 2.08, 6.99], [7.74, 2.57, 8.91], [6.93, 7.69, 10.22], [0.9, 7.01, 0.09], [3.69, 4.22, 3.3], [5.77, 9.87, 9.84], [2.6, 4.9, 8.96], [1.08, 8.8, 6.84], [0.89, 0.8, 8.25], [8.76, 1.92, 8.05], [3.7, 1.01, 5.61], [1.79, 5.0, 1.55], [8.77, 4.39, 4.28], [6.84, 9.87, 5.58], [5.11, 2.32, 9.68], [8.87, 8.21, 4.6], [2.14, 9.12, 4.26], [3.2, 2.28, 7.84], [4.48, 0.8, 1.46], [9.1, 0.41, 0.36], [6.01, 4.53, 5.14], [8.05, 8.0, 3.38], [3.89, 3.6, 5.84], [9.13, 10.18, 6.68], [5.49, 7.29, 2.45], [0.21, 0.45, 0.63], [4.35, 4.88, 0.69], [10.24, 9.37, 2.65], [1.19, 6.26, 6.88], [9.94, 6.26, 2.37], [2.86, 4.37, 6.49], [5.52, 1.19, 3.69], [0.75, 10.17, 1.81], [4.9, 8.38, 1.83], [5.75, 5.96, 5.71], [5.93, 3.16, 1.81], [8.26, 9.76, 0.98], [10.12, 7.51, 4.76], [1.22, 5.07, 4.35], [2.56, 1.6, 10.27], [5.31, 7.25, 8.01], [6.85, 5.41, 1.08], [8.33, 0.93, 7.09], [6.1, 7.17, 5.09], [9.68, 4.02, 0.27]]}}, "density": {"method": "It's an input.", "g_per_cm3": 1.77}, "pressure": {"method": "The static pressure at that density, in r²SCAN+rVV10 by our DFT code.", "known_error": "It was within 1.5 GPa of VASP's in 19 films. It depends on the quench, and isn't a prediction of a deposited film's stress.", "gpa": -1.2}, "thermal_conductivity": {"method": "Calculated by the harmonic theory of Allen and Feldman, in r²SCAN+rVV10 without spin, by our plane-wave PAW DFT code. That relaxed the cell's atoms again at its volume, to 0.003 eV/Å, and found its force constants by perturbation theory, at 500 eV and the k-point (¼, ¼, ¼). They were interpolated to 4×4×4 wavevectors. The long-ranged forces of the Born charges are left out in this cell, where the filled and empty levels at that k-point, which may be a defect's, lie within 0.5 eV, and the levels there are smeared by 0.05 eV. A mode's diffusivity sums its couplings to the others by the heat flux, and we gave that sum's delta function a Gaussian's standard deviation of 2.2 meV, which is four spacings of the lower half of the modes. The modes have Bose–Einstein statistics, and the structure is frozen at every temperature. Anharmonicity, the long free paths of sound waves, any electrons' heat and a film's interfaces are left out.", "known_error": "It failed its check, and can read far too low. For 17 films of silicon nitride, silicon and carbon at room temperature, it gave a median 0.7 of the measured value, and 0.4 to 1.0 for eight in ten. It told them apart no better than one constant does. Hydrogenated silicon came out at a third of the measured value, and a bulk diamond-like carbon at under a tenth. Three carbon films read 0.8 to 1.5 at room temperature, and 0.4 to 0.9 at 100 K.", "cautions": ["Some of these results are doubtful; see the notes after them."], "at_300_k_w_per_m_k": 1.28, "along_x_y_and_z_at_300_k_w_per_m_k": [1.22, 1.06, 1.56], "by_temperature_w_per_m_k": {"100 K": 0.377, "150 K": 0.644, "200 K": 0.894, "250 K": 1.11, "300 K": 1.28, "400 K": 1.53, "500 K": 1.69, "600 K": 1.79}, "notes_on_the_results": {"cautions": ["In this cell, halving or doubling the Gaussian changes the value at 100 K by 10%."]}}, "notes_on_the_results": {"remarks": ["The cells that count have small voids, as 3% of their volume lies over 2.5 Å from any atom."]}, "run_times": ["r²SCAN+rVV10 relaxation, perturbation theory and Allen–Feldman sums in our DFT code (102 atoms): 438 s on 16 vCPUs (AMD EPYC)."]}